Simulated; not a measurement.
{"formula": "ScMgPdIn", "space_group": "F-43m", "property": "relaxed structure and formation energy", "method": {"name": "r²SCAN", "program": "dft", "known_error": "On alloys and other crystals with few anions or none in our tests, it missed measured formation enthalpies by 0.05 eV per atom and volumes by 1.5% on average. Its competing phases and elements may have used any of our builds. Put on one zero, their energies agreed within 0.13 meV per atom in nine of ten, but about one magnetic run in fifty ended in another state."}, "notes": ["A learned potential took the relaxation's first steps, and DFT finished it. No distortion of lower symmetry was looked for, except any that an order of spins or orbitals brings, so the crystal may be unstable against one.", "The hull is built from a list of measured and predicted phases of these elements, in the same method. Most of those were relaxed by a learned potential and then loosely by DFT, which in a few left the potential's cell as it was.", "In our tests the cohesive energies of 22 transition metals missed by 0.4 eV per atom on average, and a compound carries its elements' errors in proportion.", "The states at the Fermi level are averaged over about 0.1 eV.", "Our list of phases has no other structure of this formula, so none was compared."], "structure": {"cell": {"a": 6.667}, "sites": [["Sc", "4a", 0, 0, 0], ["Mg", "4c", 0.25, 0.25, 0.25], ["Pd", "4d", 0.75, 0.75, 0.75], ["In", "4b", 0.5, 0.5, 0.5]], "relaxed_in": "r²SCAN", "before_relaxation": {"source": "a calculated one from the Open Quantum Materials Database", "space_group": "F-43m", "cell": {"a": 6.702}, "sites": [["Sc", "4a", 0, 0, 0], ["Mg", "4c", 0.25, 0.25, 0.25], ["Pd", "4d", 0.75, 0.75, 0.75], ["In", "4b", 0.5, 0.5, 0.5]]}}, "values": {"formation_energy_eV_per_atom": -0.572, "energy_above_hull_meV_per_atom": 89, "cohesive_energy_eV_per_atom": 3.63, "band_gap_eV": 0.0, "states_at_fermi_level_per_eV_per_atom": 0.3, "unenhanced_sommerfeld_coefficient_mJ_per_K2_per_mol_of_atoms": 0.71, "density_g_per_cm3": 6.51, "volume_Å3_per_atom": 18.52, "magnetic_order": "none", "dimensions_of_bonding": 3, "is_polar": false, "nearest_neighbours_Å": {"Mg–In": 2.89, "Sc–Mg": 2.89, "Sc–Pd": 2.89}, "neighbours": {"Sc": "4 Mg at 2.89 Å, 4 Pd at 2.89 Å and 6 In at 3.33 Å", "Mg": "4 In at 2.89 Å, 4 Sc at 2.89 Å and 6 Pd at 3.33 Å", "Pd": "4 Sc at 2.89 Å, 4 In at 2.89 Å and 6 Mg at 3.33 Å", "In": "4 Mg at 2.89 Å, 4 Pd at 2.89 Å and 6 Sc at 3.33 Å"}, "lowest_mixture_of_other_formulas": [{"formula": "Sc5Pd2In4", "space_group": "Pbam", "share_of_atoms": 0.458, "formation_energy_eV_per_atom": -0.746, "structure_is_by_analogy": true}, {"formula": "MgPd", "space_group": "Pm-3m", "share_of_atoms": 0.25, "formation_energy_eV_per_atom": -0.717, "structure_is_from": "the Materials Project"}, {"formula": "ScMgIn2", "space_group": "P4/mmm", "share_of_atoms": 0.167, "formation_energy_eV_per_atom": -0.439, "structure_is_from": "Alexandria"}, {"formula": "Mg2Pd", "space_group": "Fd-3m", "share_of_atoms": 0.125, "formation_energy_eV_per_atom": -0.528, "structure_is_from": "the Materials Project"}], "energy_above_that_mixture_meV_per_atom": 89}, "notes_on_the_results": {"notes": ["The formation energy is relative to hcp Sc (ferromagnetic in r²SCAN, unlike the real metal; the moments lower that metal by about 40 meV per Sc atom), hcp Mg, fcc Pd (ferromagnetic in r²SCAN, unlike the real metal; the moments lower that metal by about 10 meV per Pd atom) and tetragonal In.", "No lower state came from starting with parallel spins.", "It has no gap, as the valence and conduction bands overlap, by at least 0.45 eV."]}, "run_times": {"relaxation_and_ground_state": ["The learned potential PET-MAD, first guess at the structure, which DFT may not use (4 atoms): 8 s on 4 vCPUs (AMD EPYC).", "r²SCAN single point, 4 runs (4 atoms): from 9 s to 11 s (both of those: 432 k-points, spin-polarised, light settings) on 4 vCPUs (Intel Xeon), summing to 40 s.", "r²SCAN relaxation, 2 runs (4 atoms): 14 s (8×8×8 k-mesh, 5 steps) and 27 s (14×14×14 k-mesh, 4 steps) on 4 vCPUs (Intel Xeon).", "r²SCAN single point with band energies, 3 runs (4 atoms, 9×9×9 k-mesh): from 9 s (bands at 10 k-points) to 22 s (bands at 334 k-points) on 4 vCPUs (Intel Xeon), summing to 49 s.", "Together these used 9.2 vCPU-minutes."]}}